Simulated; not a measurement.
{"formula": "ZrCuSi2", "space_group": "I4/mmm", "property": "relaxed structure and formation energy", "method": {"name": "r²SCAN", "program": "dft", "known_error": "On alloys and other crystals with few anions or none in our tests, it missed measured formation enthalpies by 0.05 eV per atom and volumes by 1.5% on average. Its competing phases and elements may have used any of our builds. Put on one zero, their energies agreed within 0.13 meV per atom in nine of ten, but about one magnetic run in fifty ended in another state."}, "notes": ["A learned potential took the relaxation's first steps, and DFT finished it. No distortion of lower symmetry was looked for, except any that an order of spins or orbitals brings, so the crystal may be unstable against one.", "The hull is built from a list of measured and predicted phases of these elements, in the same method. Most of those were relaxed by a learned potential and then loosely by DFT, which in a few left the potential's cell as it was.", "In our tests the cohesive energies of 22 transition metals missed by 0.4 eV per atom on average, and a compound carries its elements' errors in proportion.", "The states at the Fermi level are averaged over about 0.1 eV.", "A label such as Si1 counts that element's sites, in the structure's order.", "The formation energy is relative to ω-Zr (lower in r²SCAN than its usual form), fcc Cu and diamond Si."], "structure": {"cell": {"a": 3.714, "c": 17.992}, "sites": [["Zr", "4e", 0, 0, 0.116], ["Cu", "4d", 0, 0.5, 0.25], ["Si", "4c", 0, 0.5, 0], ["Si", "4e", 0, 0, 0.3328]], "relaxed_in": "r²SCAN", "before_relaxation": {"source": "a calculated one from the Alexandria database", "space_group": "I4/mmm", "cell": {"a": 3.75, "c": 17.845}, "sites": [["Zr", "4e", 0, 0, 0.1152], ["Cu", "4d", 0, 0.5, 0.25], ["Si", "4c", 0, 0.5, 0], ["Si", "4e", 0, 0, 0.3349]]}}, "values": {"formation_energy_eV_per_atom": -0.471, "energy_above_hull_meV_per_atom": 89, "cohesive_energy_eV_per_atom": 5.2, "band_gap_eV": 0.0, "states_at_fermi_level_per_eV_per_atom": 0.29, "unenhanced_sommerfeld_coefficient_mJ_per_K2_per_mol_of_atoms": 0.69, "density_g_per_cm3": 5.65, "volume_Å3_per_atom": 15.51, "magnetic_order": "none", "dimensions_of_bonding": 3, "is_polar": false, "nearest_neighbours_Å": {"Cu–Si": 2.38, "Si–Si": 2.63, "Zr–Si": 2.78}, "neighbours": {"Zr": "8 Si (4 at 2.78 and 4 at 2.79 Å) and 4 Cu at 3.04 Å [distorted cuboctahedron]", "Cu": "4 Si at 2.38 Å, 4 Cu at 2.63 Å and 4 Zr at 3.04 Å [cuboctahedron]", "Si1": "4 Si at 2.63 Å and 4 Zr at 2.79 Å", "Si2": "4 Cu at 2.38 Å and 4 Zr at 2.78 Å"}, "shortest_distances_of_other_pairs_Å": {"Zr–Zr": 3.71}, "lowest_mixture_of_other_formulas": [{"formula": "Zr3Cu4Si6", "space_group": "I4/mmm", "share_of_atoms": 0.812, "formation_energy_eV_per_atom": -0.538, "structure_is_from": "the Materials Project"}, {"formula": "ZrSi2", "space_group": "Cmcm", "share_of_atoms": 0.188, "formation_energy_eV_per_atom": -0.658, "structure_is_from": "the Materials Project"}], "energy_above_that_mixture_meV_per_atom": 89}, "notes_on_the_results": {"notes": ["Another structure of this formula, one from the Materials Project in space group P4/nmm, lies 66 meV per atom below the crystal. That structure has a formation energy of −0.537 eV per atom and 15.5 Å³ per atom, and is listed with 8 atoms in its primitive cell. On its own mesh of k-points, that structure's gap is zero in r²SCAN. The Materials Project or the COD lists a sample in that space group.", "No lower state came from starting with parallel spins."]}, "run_times": {"relaxation_and_ground_state": ["The learned potential PET-MAD, first guess at the structure, which DFT may not use (8 atoms): 23 s on 4 vCPUs (Intel Xeon).", "r²SCAN single point, 5 runs (8 atoms): from 8 s (256 k-points, light settings) to 13 s (800 k-points) on 4 vCPUs (Intel Xeon), summing to 51 s.", "r²SCAN relaxation (8 atoms, 288 k-points, 9 steps): 27 s on 4 vCPUs (Intel Xeon).", "r²SCAN relaxation (8 atoms, 800 k-points, 5 steps): 10 s on 16 vCPUs (Intel Xeon).", "r²SCAN single point with band energies (8 atoms, 512 k-points, bands at 184 k-points): 10 s on 16 vCPUs (Intel Xeon).", "Together these used 12 vCPU-minutes."]}}